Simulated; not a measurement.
{"formula": "Ni5Pt6In", "space_group": "P2/m", "property": "Bader charges", "method": {"name": "r²SCAN, with Bader's analysis of the density", "program": "our DFT code", "known_error": "In our tests on over 100 crystals, our DFT code's and VASP's mean charges of an element differed by 0.01 e in the median, and by about 0.3 e at most, in perchlorates, where our DFT code's match a calculation with all the electrons."}, "notes": ["Sites are numbered by element in the order of the structure's list, and are given only where an element's atoms differ by 0.05 e or more.", "A Bader charge is not an oxidation state: in a salt it's usually smaller, and in an alloy it also counts how the atoms share the space.", "Our own script averages the atoms' charges, and gives any maximum of the density on a bond between two like atoms of a non-metal or metalloid to those atoms.", "Electrons between the atoms, as in an electride, count as an atom's unless the density has a maximum there.", "The values leave out spin–orbit coupling.", "The remaining notes are on the crystal's structure and ground state.", "r²SCAN can give a metal moments that are too large, or that the real one lacks, and can choose the wrong order."], "structure": {"cell": {"a": 4.557, "b": 5.544, "c": 6.608, "beta": 93.74}, "sites": [["Ni", "1a", 0, 0, 0], ["Ni", "2m", 0.3234, 0, 0.6745], ["Ni", "2n", 0.3335, 0.5, 0.6636], ["Pt", "2j", 0.5, 0.2396, 0], ["Pt", "4o", 0.1812, 0.2461, 0.3454], ["In", "1b", 0, 0.5, 0]], "relaxed_in": "r²SCAN", "starting_structure": "a calculated one from the Alexandria database"}, "values": {"mean_charges_e": {"Ni": 0.42, "Pt": -0.52, "In": 0.99}, "charges_of_unlike_sites_e": {"Ni1": 0.38, "Ni2": 0.46, "Ni3": 0.41, "Pt1": -0.58, "Pt2": -0.48}, "mean_basin_volumes_Å3": {"Ni": 10.2, "Pt": 17.1, "In": 12.6}}, "ground_state": {"method": "r²SCAN", "program": "our DFT code", "energy_above_hull_meV_per_atom": 35, "magnetic_order": "ferromagnetic"}, "run_times": {"this_property": ["Our DFT code, r²SCAN single point with Bader charges (12 atoms, 540 k-points, spin-polarised): 1.9 min on 32 vCPUs (Intel Xeon)."]}}